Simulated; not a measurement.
{"formula": "Sc3Zn3In2", "space_group": "Cmcm", "property": "relaxed structure and formation energy", "method": {"name": "r²SCAN", "program": "dft", "known_error": "On alloys and other crystals with few anions or none in our tests, it missed measured formation enthalpies by 0.05 eV per atom and volumes by 1.5% on average. Its competing phases and elements may have used any of our builds. Put on one zero, their energies agreed within 0.13 meV per atom in nine of ten, but about one magnetic run in fifty ended in another state."}, "notes": ["A learned potential took the relaxation's first steps, and DFT finished it. No distortion of lower symmetry was looked for, except any that an order of spins or orbitals brings, so the crystal may be unstable against one.", "The hull is built from a list of measured and predicted phases of these elements, in the same method. Most of those were relaxed by a learned potential and then loosely by DFT, which in a few left the potential's cell as it was.", "In our tests the cohesive energies of 22 transition metals missed by 0.4 eV per atom on average, and a compound carries its elements' errors in proportion.", "The states at the Fermi level are averaged over about 0.1 eV.", "A label such as Sc1 counts that element's sites, in the structure's order.", "The formation energy is relative to hcp Sc (ferromagnetic in r²SCAN, unlike the real metal; the moments lower that metal by about 40 meV per Sc atom), hcp Zn and tetragonal In.", "Our list of phases has no other structure of this formula, so none was compared."], "caution": "Some of these results are doubtful; see the notes after them.", "structure": {"cell": {"a": 4.258, "b": 10.801, "c": 13.922}, "sites": [["Sc", "4c", 0, 0.1503, 0.25], ["Sc", "8f", 0, 0.4327, 0.118], ["Zn", "4c", 0, 0.8757, 0.25], ["Zn", "8f", 0, 0.0947, 0.0443], ["In", "8f", 0, 0.2802, 0.5963]], "relaxed_in": "r²SCAN", "before_relaxation": {"source": "a calculated one from the Alexandria database", "space_group": "Cmcm", "cell": {"a": 4.318, "b": 10.857, "c": 13.94}, "sites": [["Sc", "4c", 0, 0.1559, 0.25], ["Sc", "8f", 0, 0.4342, 0.1172], ["Zn", "4c", 0, 0.8842, 0.25], ["Zn", "8f", 0, 0.094, 0.0468], ["In", "8f", 0, 0.2788, 0.5974]]}}, "values": {"formation_energy_eV_per_atom": -0.38, "energy_above_hull_meV_per_atom": 91, "cohesive_energy_eV_per_atom": 3.04, "band_gap_eV": 0.0, "states_at_fermi_level_per_eV_per_atom": 0.67, "unenhanced_sommerfeld_coefficient_mJ_per_K2_per_mol_of_atoms": 1.58, "density_g_per_cm3": 5.82, "volume_Å3_per_atom": 20.01, "magnetic_order": "ferromagnetic", "kind_of_order_is_decided_in_this_method": false, "net_moment_μB_per_formula_unit": 0.59, "dimensions_of_bonding": 3, "is_polar": false, "nearest_neighbours_Å": {"Zn–Zn": 2.39, "Zn–In": 2.62, "Sc–Zn": 2.88}, "neighbours": {"Sc1": "5 Zn (2 at 2.93, 1 at 2.97 and 2 at 3.23 Å), 4 In at 3.11 Å and 6 Sc (2 at 3.56 and 4 at 3.67 Å)", "Sc2": "6 Zn (2 at 2.88, 2 at 2.94 and 2 at 3.12 Å), 4 In (1 at 3.11, 2 at 3.15 and 1 at 3.41 Å) and 5 Sc at 3.56 to 3.68 Å", "Zn1": "2 In at 2.72 Å and 7 Sc (4 at 2.88, 1 at 2.97 and 2 at 3.23 Å)", "Zn2": "1 Zn at 2.39 Å, 3 In (2 at 2.62 and 1 at 2.80 Å) and 5 Sc (1 at 2.93, 2 at 2.94 and 2 at 3.12 Å)", "In": "4 Zn (2 at 2.62, 1 at 2.72 and 1 at 2.80 Å) and 6 Sc (3 at 3.11, 2 at 3.15 and 1 at 3.41 Å)"}, "shortest_distances_of_other_pairs_Å": {"In–In": 3.49}, "lowest_mixture_of_other_formulas": [{"formula": "ScZn2", "space_group": "P6/mmm", "share_of_atoms": 0.375, "formation_energy_eV_per_atom": -0.407, "structure_is_by_analogy": true}, {"formula": "ScZnIn", "space_group": "P6_3mc", "share_of_atoms": 0.375, "formation_energy_eV_per_atom": -0.479, "structure_is_from": "OQMD"}, {"formula": "ScIn", "space_group": "P4/mmm", "share_of_atoms": 0.25, "formation_energy_eV_per_atom": -0.556, "structure_is_from": "the Materials Project"}], "energy_above_that_mixture_meV_per_atom": 91}, "notes_on_the_results": {"notes": ["The magnetic order is undecided, since the lowest states are too close to rank with confidence. DFT often gives a metal weak moments that the real one lacks, so this one's may not be real."]}, "run_times": {"relaxation_and_ground_state": ["The learned potential PET-MAD, first guess at the structure, which DFT may not use (16 atoms): 13 s on 4 vCPUs (AMD EPYC).", "r²SCAN single point, 2 runs (16 atoms): 27 s (120 k-points, light settings) and 58 s (40 k-points, spin-polarised) on 4 vCPUs (Intel Xeon).", "r²SCAN single point, 10 runs: from 11 s (16 atoms, 288 k-points) to 74 s (32 atoms, 60 k-points, spin-polarised, light settings) on 16 vCPUs (Intel Xeon), summing to 6.9 min.", "r²SCAN relaxation, 2 runs (16 atoms): 25 s (288 k-points, 4 steps) and 70 s (180 k-points, spin-polarised, 6 steps) on 16 vCPUs (Intel Xeon).", "r²SCAN single point with band energies (16 atoms, 288 k-points, bands at 150 k-points, spin-polarised): 80 s on 16 vCPUs (Intel Xeon).", "Together these used 2.7 vCPU-hours."]}}